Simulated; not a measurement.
{"formula": "YbTaO4", "space_group": "C2/c", "property": "band gap", "method": {"name": "HSE06, without phonons or spin–orbit coupling", "program": "dft", "known_error": "We have no test on such magnets, and in our tests on 44 magnetic insulators of 3d metals HSE06 missed the measured gap by 0.7 eV on average."}, "notes": ["Spin–orbit coupling, which is left out, splits a partly filled f shell, and may change this gap markedly.", "The remaining notes are on the crystal's structure and ground state.", "r²SCAN binds trivalent Yb too weakly, by about 0.6 eV for each Yb atom beyond its usual error, and divalent YbCl₂ by 0.4, in our tests against measurement. It also puts Yb's filled 4f levels too high, which narrows the gap of a compound of divalent Yb or closes it.", "r²SCAN can choose the wrong magnetic order, or give one to a crystal that really has none."], "caution": "The crystal's structure or ground state is in some doubt; see the notes after the results.", "values": {"band_gap_eV": 4.63, "gap_type": "direct", "valence_top_at": "Γ", "conduction_bottom_at": "Γ", "least_direct_gap_eV": 4.63, "band_gap_with_spin_orbit_eV": null}, "structure": {"cell": {"a": 6.937, "b": 10.814, "c": 5.037, "beta": 131.05}, "sites": [["Yb", "4e", 0, 0.1308, 0.25], ["Ta", "4e", 0, 0.6038, 0.25], ["O", "8f", 0.1614, 0.2876, 0.6629], ["O", "8f", 0.2448, 0.4693, 0.2149]], "relaxed_in": "r²SCAN", "starting_structure": "a calculated one from the Materials Project"}, "ground_state": {"method": "r²SCAN", "program": "dft", "energy_above_hull_meV_per_atom": 0, "band_gap_eV": 0.9, "band_gap_with_spin_orbit_eV": 0.73, "magnetic_order": "ferromagnetic", "kind_of_order_is_decided_in_this_method": false}, "notes_on_the_results": {"notes": ["Both edges belong to the minority spin.", "HSE06 with spin–orbit coupling isn't set up here for magnets. The change that the coupling makes in r²SCAN would leave a gap of 4.46 eV, but what it does to this partly filled shell there needn't hold in HSE06.", "The remaining notes are on the crystal's structure and ground state.", "The magnetic order is undecided, since the lowest states are too close to rank with confidence.", "The gap depends on the order: in r²SCAN and on the same k-points, another state, with opposed spins and no net moment, has a gap that is 0.12 eV wider."]}, "run_times": {"this_property": ["HSE06 single point with band energies (12 atoms, 48 k-points, bands at 6 k-points, spin-polarised): 5.0 min on 16 vCPUs (AMD EPYC)."]}}